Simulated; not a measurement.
{"molecule": "Ir(OAc)", "what": "The cross section and rate for the ionisation of (acetato)iridium by electrons, with its polarisability, in the gas", "formula": "C2H3IrO2", "ligands": {"OAc": "acetato"}, "about": "Each species is calculated as one molecule in vacuum, in its lowest form found. Molecules are chosen to fill series, and some have never been made.", "series": ["The ions of M(OAc), in the gas", "The ions of IrX, in the gas", "The ions of Ir(OAc)ₙ, in the gas"], "method": {"structure": "The lowest form found of the neutral, a triplet, from starts that the learned potential OrbMol-v2 proposed. It was relaxed in ωB97X-D3(BJ), in PySCF.", "cross_section": "The binary-encounter-Bethe (BEB) model of Kim and Rudd (Phys. Rev. A 50, 3954), a formula with no fitted constant, on the binding and kinetic energies of Hartree–Fock orbitals from PySCF 2.15.1. Those are in def2-TZVP. The level with the largest share (84%) of the orbital that ωB97X-D3(BJ)'s ion lacks is moved to ωB97M-V's vertical ionisation energy, as is any that lies above that, and the others keep Hartree–Fock's energies, which are often too deep. The rates depend strongly on those levels, so they're rougher than the peak. It's the total over all the ions that a collision gives, but leaves out excitation followed by autoionisation. Orbitals of like energies are listed together. Atoms beyond Ne have that basis uncontracted, and SBKJC core potentials, after Huo and Kim (Chem. Phys. Lett. 319, 576). Ionisation from those cores is left out.", "on_G₀W₀'s_levels": "The same sum, on ωB97X-D3(BJ)'s orbitals in that basis, with their binding energies from PySCF's G₀W₀ (density-fitted, by analytic continuation), and with no level moved. Each estimates a band of the photoelectron spectrum, without spin–orbit coupling, though beyond about 20 eV a real band often breaks up into satellites. Levels that DFT puts deeper than 40 eV only keep DFT's energies, and are marked so. A level's make-up is Löwdin's, in the free atoms' orbitals. Each spin has levels of its own, which only roughly stand for the ion's multiplets.", "dipole_and_polarisability": "ωB97M-V without its VV10 term, in PySCF, with all electrons in x2c-TZVPPall and diffuse functions. The polarisability is the electronic part alone, from the dipole in small static fields."}, "checks_against_measurements": ["On 1 measured peak cross section of a transition metal's compound, BEB on Hartree–Fock's levels is off by 0.30 Å² (2.0%), but that is too few to judge. BEB on G₀W₀'s levels is off by 9.7%.", "The rates, and the cross sections away from the peak, aren't checked.", "On 23 measured first photoelectron bands of transition metals' compounds (mostly closed shells), G₀W₀ is off by a mean of 0.25 eV (2.6%) and at most 0.7 eV, which passes the limit of 5% that was set beforehand. Their deeper levels aren't checked.", "On 16 measured polarisabilities (of hydrides, halides, three metallocenes and OsO4), ωB97M-V is off by a mean of 0.31 Å³ (3.6%), which passes the limit of 6% that was set beforehand, as do its trends. It had no case like this one, so this counts as unchecked."], "doubts": ["Some of these results are doubtful; see the notes after them."], "vertical_ionisation_energy_eV": {"ωB97M-V": 8.07, "PBE0-D3(BJ)": 8.06, "r²SCAN-D4": 8.06, "B2GP-PLYP-D3(BJ)": 8.15, "CCSD(T)": 8.08}, "Hartree–Fock_orbitals_[binding_eV,kinetic_eV,electrons]": [[8.8, 49.2, 1], [9.4, 57.7, 2, "moved to the ionisation energy"], [10.0, 59.4, 1], [10.5, 61.1, 2], [11.2, 60.5, 1], [11.8, 62.0, 1], [12.3, 60.7, 2], [12.9, 57.9, 1], [13.3, 56.0, 2], [13.8, 63.0, 1], [14.9, 35.9, 2], [15.3, 33.9, 2], [17.3, 37.5, 2], [18.0, 53.5, 2], [18.3, 48.7, 2], [20.5, 59.2, 2], [27.4, 38.7, 2], [35.5, 77.2, 2], [38.9, 67.4, 2], [63.6, 60.4, 3], [67.4, 59.8, 3], [111.4, 45.8, 1], [114.1, 45.2, 1], [307.5, 436.0, 4], [559.0, 794.4, 4]], "BEB_cross_section_Å²": {"10 eV": 0.366, "12 eV": 1.03, "15 eV": 2.43, "20 eV": 5.14, "30 eV": 9.2, "50 eV": 12.7, "70 eV": 13.6, "100 eV": 13.6, "200 eV": 11.2, "500 eV": 6.82, "1000 eV": 4.2}, "its_peak": {"eV": 82, "Å²": 13.7}, "BEB_rate_coefficient_for_Maxwellian_electrons_m³_per_s": {"kT = 2 eV": {"value": 5.5e-16, "with_the_methods'_highest_and_lowest_ionisation_energies": [5.3e-16, 5.5e-16]}, "kT = 3 eV": {"value": 3.6e-15, "with_the_methods'_highest_and_lowest_ionisation_energies": [3.5e-15, 3.6e-15]}, "kT = 5 eV": {"value": 2e-14, "with_the_methods'_highest_and_lowest_ionisation_energies": [2e-14, 2e-14]}, "kT = 10 eV": {"value": 9.6e-14, "with_the_methods'_highest_and_lowest_ionisation_energies": [9.6e-14, 9.6e-14]}}, "on_G₀W₀'s_levels": {"G₀W₀_levels_[binding_eV,kinetic_eV,electrons,make-up]": [[7.9, 46.3, 1, "74% Ir 5d, 23% Ir 6s"], [8.1, 58.4, 1, "92% Ir 5d"], [8.3, 59.4, 1, "50% Ir 5d, 30% O 2p"], [8.7, 58.6, 1, "97% Ir 5d"], [9.0, 54.4, 1, "80% Ir 5d"], [9.0, 60.5, 1, "88% Ir 5d"], [9.6, 59.2, 1, "95% Ir 5d"], [9.8, 61.9, 1, "84% Ir 5d"], [11.1, 63.4, 2, "88% O 2p"], [11.6, 60.7, 1, "77% O 2p, 22% Ir 5d"], [12.0, 59.4, 2, "61% O 2p"], [12.3, 59.5, 1, "59% O 2p"], [14.0, 37.0, 2, "43% C 2p, 26% H 1s"], [14.6, 35.7, 2, "49% C 2p, 31% H 1s"], [16.0, 37.1, 2, "50% C 2p, 36% O 2p"], [16.3, 53.0, 3, "51% O 2p, 25% C 2p"], [16.6, 52.1, 1, "52% O 2p, 23% C 2p"], [18.4, 57.8, 2, "37% O 2p"], [24.3, 39.6, 2, "48% C 2s, 24% H 1s"], [30.2, 78.8, 2, "68% O 2s, 28% C 2p"], [33.3, 68.0, 2, "54% O 2s, 25% C 2s"], [58.0, 60.8, 3, "100% Ir 5p", "DFT's"], [59.5, 60.5, 3, "100% Ir 5p", "DFT's"], [101.9, 46.7, 2, "100% Ir 5s", "DFT's"], [281.5, 435.5, 4, "99% C 1s", "DFT's"], [523.1, 793.8, 4, "100% O 1s", "DFT's"]], "BEB_cross_section_Å²": {"8 eV": 0.00579, "10 eV": 0.672, "12 eV": 1.74, "15 eV": 3.66, "20 eV": 6.96, "30 eV": 11.5, "50 eV": 15.1, "70 eV": 16.0, "100 eV": 15.7, "200 eV": 12.8, "500 eV": 7.72, "1000 eV": 4.73}, "its_peak": {"eV": 77, "Å²": 16.1}, "BEB_rate_coefficient_for_Maxwellian_electrons_m³_per_s": {"kT = 2 eV": 8.8e-16, "kT = 3 eV": 5.4e-15, "kT = 5 eV": 2.8e-14, "kT = 10 eV": 1.2e-13}, "agreement": "Its first level, at 7.93 eV, is 3% below ωB97M-V's vertical ionisation energy without its spin–orbit shift. Its peak is 17% above that on Hartree–Fock's levels, and its rate at kT = 3 eV is 50% above theirs."}, "in_ωB97M-V": {"dipole_moment_D": 0.26, "mean_polarisability_Å³": 10.5}, "atoms_in_ωB97X-D3(BJ)_Å": "Ir 0.000 0.000 0.000; O -1.401 1.490 -0.980; C -0.436 1.782 -1.728; C -0.526 2.830 -2.794; O 0.671 1.159 -1.555; H -1.559 3.150 -2.921; H -0.127 2.437 -3.730; H 0.089 3.684 -2.501", "notes_on_the_results": {"doubts": ["The singlet of Ir(OAc) lies too close to its triplet to be sure of its spin.", "In the reference determinant of B2GP-PLYP-D3(BJ), Ir(OAc)⁺ at the neutral's structure is a mixture of spins (⟨S²⟩ is 1.02, against 0.75 for a pure doublet), which makes B2GP-PLYP-D3(BJ) less sure.", "The lowest state of Ir(OAc)⁺ at the neutral's structure differs from the neutral's by more than one electron's orbital, so a spectrum's first strong band may be another's."]}, "run_times": ["ωB97X-D3(BJ) relaxations of a neutral species, with its vibrations, and its single points in four functionals and with spin–orbit coupling, and its ions at that structure, its Hartree–Fock orbitals and its dipole in small fields, in PySCF (8 atoms): 2,453 s on 8 vCPUs (AMD EPYC).", "ωB97X-D3(BJ) single points of a neutral and its cation, with the neutral's Hartree–Fock orbitals and G0W0 levels, in PySCF (8 atoms): 168 s on 4 vCPUs (AMD EPYC)."]}